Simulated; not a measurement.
{"formula": "Zn3GaRhO6", "space_group": "R3m", "property": "electronic permittivity and Born charges", "method": {"name": "HSE06 perturbation theory, with the ions held, on the structure from r²SCAN", "program": "dft", "known_error": "In our tests of HSE06 on 19 crystals without moments, the electronic permittivity was typically 2% from the measured one, and at worst 35% too low."}, "notes": ["The indices and the reflectance, at normal incidence, hold well below the gap and above the vibrations, and the polarisability is by Clausius and Mossotti's relation. A single permittivity is a mean over directions, and the single index and the reflectance follow from the mean electronic permittivity. The principal indices are listed lowest first, and the birefringence is their spread.", "Tensors have x along a and y in the plane of a and b, and a Born tensor is that of the atom at its site's listed position, with a row for each direction of the field. An element's sites are numbered in the structure's order.", "The structure's stability wasn't tested in HSE06.", "The remaining notes are on the crystal's structure and ground state.", "The gap of an oxide of Zn, Cd, In or tetravalent Sn in r²SCAN is often half the real one."], "caution": "Some of these results are doubtful; see the notes after them.", "values": {"electronic_permittivity": 4.35, "refractive_index": 2.08, "principal_refractive_indices": [1.968, 2.141, 2.141], "birefringence": 0.172, "reflectance_below_the_gap": 0.124, "electronic_polarisability_Å3_per_formula_unit": 15.5, "electronic_permittivity_tensor": [[4.58, 0, 0], [0, 4.58, 0], [0, 0, 3.87]], "born_charges_e": [{"site": "Zn1", "mean": 2.13, "tensor": [[1.99, 0, 0], [0, 1.99, 0], [0, 0, 2.41]]}, {"site": "Zn2", "mean": 2.14, "tensor": [[2.01, 0, 0], [0, 2.01, 0], [0, 0, 2.39]]}, {"site": "Zn3", "mean": 2.1, "tensor": [[2.04, 0, 0], [0, 2.04, 0], [0, 0, 2.23]]}, {"site": "Ga", "mean": 3.12, "tensor": [[2.85, 0, 0], [0, 2.85, 0], [0, 0, 3.65]]}, {"site": "Rh", "mean": 2.75, "tensor": [[3.69, 0, 0], [0, 3.69, 0], [0, 0, 0.87]]}, {"site": "O1", "mean": -2.13, "tensor": [[-2.25, 0, 0], [0, -2.25, 0], [0, 0, -1.88]]}, {"site": "O2", "mean": -2.09, "tensor": [[-2.06, 0, 0], [0, -2.06, 0], [0, 0, -2.16]]}, {"site": "O3", "mean": -2.1, "tensor": [[-2.01, 0, 0], [0, -2.01, 0], [0, 0, -2.28]]}, {"site": "O4", "mean": -2.11, "tensor": [[-2.0, 0, 0], [0, -2.0, 0], [0, 0, -2.33]]}, {"site": "O5", "mean": -1.9, "tensor": [[-2.13, 0, 0], [0, -2.13, 0], [0, 0, -1.45]]}, {"site": "O6", "mean": -1.91, "tensor": [[-2.13, 0, 0], [0, -2.13, 0], [0, 0, -1.45]]}]}, "structure": {"cell": {"a": 3.224, "c": 41.029}, "sites": [["Zn", "3a", 0, 0, 0], ["Zn", "3a", 0, 0, 0.1286], ["Zn", "3a", 0, 0, 0.5258], ["Ga", "3a", 0, 0, 0.3976], ["Rh", "3a", 0, 0, 0.2629], ["O", "3a", 0, 0, 0.0644], ["O", "3a", 0, 0, 0.1766], ["O", "3a", 0, 0, 0.3493], ["O", "3a", 0, 0, 0.4461], ["O", "3a", 0, 0, 0.5735], ["O", "3a", 0, 0, 0.9524]], "relaxed_in": "r²SCAN", "starting_structure": "a calculated one, made by putting other elements into a structure from the Materials Project or the Crystallography Open Database and relaxing it with the learned potential PET-OMat"}, "ground_state": {"method": "r²SCAN", "program": "dft", "energy_above_hull_meV_per_atom": 32, "magnetic_order": "none"}, "notes_on_the_results": {"notes": ["Where the gap without exact exchange is narrow or closed, as it is here, HSE06's electronic permittivity can be far off."]}, "run_times": {"this_property": ["HSE06 single point (11 atoms, 100 k-points): 20 s on 16 vCPUs (Intel Xeon).", "HSE06 DFPT permittivity and Born charges with their ground state (11 atoms, 100 k-points, further k-points of its own for the field's response): 56 s on 16 vCPUs (AMD EPYC).", "Together these used 20 vCPU-minutes."]}}